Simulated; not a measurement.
{"formula": "BaCuZn2F8", "space_group": "P-1", "property": "refractive index and optical absorption", "method": {"name": "r²SCAN by independent particles, moved to HSE06's gap, without excitons, local fields, phonons or spin–orbit coupling", "program": "dft", "known_error": "We have no test on magnets, and in our tests on 54 other crystals with direct gaps over 1.2 eV, it missed the refractive index measured below the gap by 3% on average."}, "notes": ["The onsets share the error of HSE06's gap. In our tests on 44 magnetic insulators of 3d metals, HSE06 missed the measured gap, mostly an edge of absorption, by 0.7 eV on average, and was usually too wide.", "Coordinates of k are in the reciprocal axes of the conventional cell.", "The remaining notes are on the crystal's structure and ground state.", "r²SCAN can choose the wrong magnetic order, or give one to a crystal that really has none."], "caution": "Some of these results are doubtful; see the notes after them.", "values": {"refractive_index_at_long_wavelengths": 1.46, "electronic_permittivity": 2.13, "refractive_index_at_589_nm": 1.47, "refractive_index_at_589_nm_by_polarisation": {"at 32° from a": 1.44, "at 38° from b": 1.47, "at 12° from c": 1.49}, "birefringence_at_long_wavelengths": 0.047, "birefringence_at_589_nm": 0.049, "abbe_number": 89, "onset_of_direct_absorption_at_1_per_μm_eV": 4.92, "onset_above_band_gap_eV": 0.18, "onset_of_direct_absorption_at_10_per_μm_eV": 8.22, "direct_absorption_at_589_nm_per_μm": 0, "efficiency_of_an_ideal_solar_cell_0.5_μm_thick_by_direct_absorption_percent": 0.0}, "structure": {"cell": {"a": 4.589, "b": 5.078, "c": 7.572, "alpha": 85, "beta": 90.75, "gamma": 83.06}, "sites": [["Ba", "1a", 0, 0, 0], ["Cu", "1b", 0, 0, 0.5], ["Zn", "2i", 0.4651, 0.4556, 0.6868], ["F", "2i", 0.1333, 0.772, 0.324], ["F", "2i", 0.1554, 0.7554, 0.71], ["F", "2i", 0.3542, 0.2827, 0.4782], ["F", "2i", 0.4368, 0.2729, 0.9164]], "relaxed_in": "r²SCAN", "starting_structure": "a calculated one from the Alexandria database"}, "ground_state": {"method": "r²SCAN", "program": "dft", "energy_above_hull_meV_per_atom": 102, "magnetic_order": "ferromagnetic", "kind_of_order_is_decided_in_this_method": false}, "notes_on_the_results": {"notes": ["Every transition is moved up by 3.34 eV, which makes the least direct gap 4.76 eV, as in HSE06. That is also its band gap, to within 0.02 eV.", "The transition across r²SCAN's least direct gap, at the zone-boundary point k = (0, 0.5, 0), is forbidden or nearly so: its Kane energy 2|p|²/m is under 0.01 eV. No transition at that point up to 3.0 eV higher has a mean Kane energy of 1 eV.", "Some polarisation reaches 1 per μm at 4.80 eV, but from 4.99 to 5.87 eV none does, and only at 6.92 eV do they all. The first polarisation lies at 34° from b and the last at 23° from b, 56° apart. In between, the strongest absorption falls back to 0.00 per μm, at 5.16 eV.", "Up to 12 eV, the mean ε₂, smoothed by 0.1 eV, has peaks of 0.28 at 6.7 eV and 0.66 at 8.5 eV.", "The shift exceeds the gap that it corrects, so the strength of the absorption near the edge is uncertain. Where that absorption is strong, the index is uncertain too, even at long wavelengths. In a magnet one shift for all transitions is crude, and those within an ion's own shell, which colour many such crystals, are missing.", "A weaker band lies below the main absorption, and the onset at 1 per μm may be either's.", "The remaining notes are on the crystal's structure and ground state.", "The magnetic order is undecided, since the lowest states are too close to rank with confidence.", "Without a U, the gap in r²SCAN of a compound with moments on an open d shell can be several times too narrow."]}, "run_times": {"this_property": ["HSE06 single point with band energies (12 atoms, 40 k-points, bands at 5 k-points, spin-polarised): 32 s on 16 vCPUs (AMD EPYC).", "r²SCAN single point with independent-particle optics (12 atoms, 256 k-points, 98 bands, k·p interpolation between the k-points, spin-polarised): 59 s on 16 vCPUs (AMD EPYC).", "r²SCAN single point with independent-particle optics (12 atoms, 256 k-points, 1 k-point for the optics, 22 empty bands, spin-polarised): 56 s on 16 vCPUs (AMD EPYC).", "Together these used 39 vCPU-minutes."]}}